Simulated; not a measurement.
{"formula": "Sc4Ta2Ge3C3", "space_group": "C2/c", "property": "plasma frequency and Fermi velocity", "method": {"name": "r²SCAN", "program": "The DFT code and BoltzTraP2 26.3.1", "known_error": "In our tests on 28 metals, its plasma frequencies missed the measured ones by 13% in the median and were mostly too high, most of all in the magnets Fe and FeSn, at 1.7 and 2.6 times the measured."}, "notes": ["BoltzTraP2 interpolated the bands from 418 irreducible k-points. The sums over the Fermi surface are at 300 K, without spin–orbit coupling. The plasma frequency is Drude's, unscreened. All electrons are taken to have one mean free path λ, which isn't calculated. Correlations that make electrons heavier are left out."], "structure": {"cell": {"a": 9.814, "b": 5.68, "c": 13.817, "beta": 104.11}, "sites": [["Sc", "8f", 0.1158, 0.0754, 0.0961], ["Sc", "8f", 0.2131, 0.0885, 0.4038], ["Ta", "8f", 0.0601, 0.4128, 0.9199], ["Ge", "4e", 0, 0.8665, 0.25], ["Ge", "8f", 0.1414, 0.4449, 0.2484], ["C", "4c", 0.25, 0.25, 0], ["C", "8f", 0.0793, 0.2621, 0.5001]], "relaxed_in": "r²SCAN", "starting_structure": "a calculated one from the Open Quantum Materials Database"}, "values": {"plasma_frequency_eV": 2.76, "rms_fermi_velocity_1e5_m_per_s": 3.8, "resistivity_times_mean_free_path_1e-16_ohm_m2": 25.8, "lowest_plasma_frequency_eV": 1.66, "highest_plasma_frequency_eV": 3.39, "resistivity_times_mean_free_path_along_best_axis_1e-16_ohm_m2": 17.7, "resistivity_times_mean_free_path_along_worst_axis_1e-16_ohm_m2": 62.7}, "ground_state": {"method": "r²SCAN", "program": "dft", "energy_above_hull_meV_per_atom": 65, "magnetic_order": "none"}, "notes_on_the_results": {"notes": ["The plasma frequency is 3.39 eV at 2° from a, 2.93 along b and 1.66 at 2° from the normal to the ab plane, with a root mean square of 2.76. On their own k-mesh, these sums have 0.31 states per eV and atom at the Fermi level.", "The resistivity times λ is 17.7 × 10⁻¹⁶ Ω m² along a, 22.9 along b and 62.7 normal to the ab plane, with a harmonic mean of 25.8."]}, "run_times": {"this_property": ["r²SCAN single point with band energies, 5 runs (24 atoms, 144 k-points): from 35 s (bands at 57 k-points) to 2.1 min (bands at 320 k-points) on 16 vCPUs (Intel Xeon), summing to 6.9 min.", "BoltzTraP2, band interpolation and Boltzmann transport, 3 runs (24 atoms): from 2 s (7 bands, 57 irreducible k-points) to 3 s (8 bands, 418 irreducible k-points) on 4 vCPUs (AMD EPYC), summing to 8 s.", "Together these used 1.8 vCPU-hours."]}}